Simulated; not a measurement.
{"material": "A free film of polar orthorhombic (Pca2₁) ZrO2 with (101) faces, 8 layers of cations thick, at -1.5% biaxial strain, with 1 × (OH⁻ added on the polarisation's positive face and H⁺ added on its negative one) in the cell", "series": ["A free film of polar orthorhombic (Pca2₁) ZrO2 with (101) faces, 8 layers of cations thick, with 1 × (OH⁻ added on the polarisation's positive face and H⁺ added on its negative one) in the cell. What changes is the strain.", "A free film of polar orthorhombic (Pca2₁) ZrO2 with (101) faces, 8 layers of cations thick, at -1.5% biaxial strain. What changes is what cancels the polarisation's bound charge.", "A free film of a compound in the phase polar orthorhombic (Pca2₁) with (101) faces, 8 layers of cations thick, at -1.5% biaxial strain, with 1 × (OH⁻ added on the polarisation's positive face and H⁺ added on its negative one) in the cell. What changes is the compound."], "method": "Plane-wave PAW DFT in VASP 6.6.1, with static nuclei and a 600 eV cutoff, on a neutral periodic film of Zr16O33H2 with 14 Å of vacuum and a dipole correction. It was cut from the crystal's r²SCAN+rVV10 structure (indexed on a cell of 5.273, 5.062 and 5.085 Å at 90.0°, 90.0° and 90.0°), with a face of 4.986 × 7.215 Å at 90.0°. Energies are on a 2×1 k-mesh that is shifted off Γ. Levels are on a 2×2 one with Γ, which can miss a band's edge, and so are HSE06's energies, as differences from r²SCAN+rVV10's. One-shot HSE06 is HSE06's energy and levels on r²SCAN+rVV10's orbitals, without self-consistency. There is no vibrational energy, substrate or electrode. The learned potential PET-MAD, with an electrostatic term of ours, relaxed 792 arrangements of a face on 1 cut of the crystal, with the inside held, and then 31 whole films. It also relaxed 2 starts made from the forms that like films take at another thickness or strain, in a smaller cell or in a like compound. With steps from PET-MAD, r²SCAN+rVV10 relaxed 2 structures, and this is the lowest that keeps the phase. The others ended +0.09 eV from it. No larger cell was searched, and no other phase unless this film or a like one fell into it. Every atom was free, with no symmetry. The other functionals' values are single points on that structure and on its crystal's. By our own marks, a film keeps its phase if at most a twentieth of its middle layers' bonds break, as few are new, and as vectors they lie within 0.35 Å of the crystal's on average. A bond that moves by over 1.2 Å counts as broken.", "known_errors": ["We have no measured energy for this sort of ending.", "The crystals' ionisation energies in HSE06, one-shot or self-consistent, against 9 from photoemission on oxides and GaN: 7% off on average (our mark is 10%), and 3 are too large in size; the changes between them are 71% off (mark 50%), and 24 of 27 go the right way. This missed our marks.", "A search with twice the effort, from another seed, found a lower form, by over 0.02 J/m², in 3 of 34 films with an ending or moved ions that keep their phase. The largest gain was 0.09 J/m², or 8% of their mean surface energy.", "The records give the forms so found, but a film with no such start may have missed as much.", "With hydrogen on the faces, the levels depend on which of several nearly tied arrangements is lowest. In 33 of our first 94 watered films with several forms, those within 0.1 eV of each other differed by over 0.5 eV in the vacuum's step, and by up to 1.9 eV, or 30% of an ionisation energy.", "In PBEsol, Quantum ESPRESSO's energies for each area differ from VASP's by 1.1% on average, in 82 of our bare films.", "On average over the 319 of our bare ZrO2 films that had both, one-shot HSE06 differs from self-consistent HSE06 by 0.2% in the energy for each area, +0.05 eV (+0.6%) in the ionisation energy and +0.12 eV (+2.4%) in the gap."], "doubts": ["Some of these results are doubtful; see the notes after them."], "thickness_at_the_crystal's_density_nm": 1.48, "r²SCAN+rVV10_phase": "Of the 81 bonds that its middle has as cut, it has broken 0, and it has made 0 new. As vectors they lie 0.11 Å from the crystal's. The coordination there is 6.8. So it keeps its phase.", "energies": {"about": "The film's energy over that of its crystal under the same strain and the gases, for the area of its two faces, so it's their mean. The cell takes up 1 H2O, as free molecules at 0 K.", "surface_energy_J_per_m2": {"r²SCAN+rVV10": 1.348, "r²SCAN": 1.149, "PBEsol": 1.093, "LDA": 1.256, "one-shot HSE06": 1.106, "HSE06": 1.104, "spread_as_percent_of_the_main_value": 19}, "the_compound's_usual_phase": "monoclinic (P2₁/c)", "the_film's_energy_over_that_phase's_crystal_and_the_gases_meV_per_cation": {"r²SCAN+rVV10": 431.8, "r²SCAN": 396.4, "PBEsol": 370.8, "LDA": 388.2, "one-shot HSE06": 388.7, "HSE06": 388.7}, "its_own_crystal's_part_of_that_meV_per_cation": {"r²SCAN+rVV10": 53.3, "r²SCAN": 73.8, "PBEsol": 64.1, "LDA": 35.7, "one-shot HSE06": 78.3, "HSE06": 78.8}, "energy_of_the_change_from_the_bare_film_eV": {"for": "each pair of charges", "r²SCAN+rVV10": -3.707, "r²SCAN": -3.478, "PBEsol": -3.258, "LDA": -3.669, "one-shot HSE06": -3.183, "HSE06": -3.177, "methods_agree_on_the_sign": "yes"}}, "r²SCAN+rVV10_stress": {"about": "The film's stress beyond its crystal's, as the mean of its two faces. It's positive where a face would shrink, and x is along the cell's first axis.", "surface_stress_N_per_m": {"xx": 1.19, "yy": 5.18, "xy": -1.3}, "the_crystal's_own_GPa": {"xx": -6.26, "yy": -5.62, "xy": 0.06}}, "r²SCAN+rVV10_polarisation": {"the_crystal's_bound_charge_by_formal_charges": "0.95 e on each face of the cell (42 μC/cm²), positive on the bottom", "opposite_charge_of_the_moved_ions_e": 1, "cations'_mean_shift_against_the_anions_along_x_y_and_the_normal_A": {"in_the_crystal": [0.0, -0.206, -0.221], "in_the_film's_middle": [0.001, -0.234, -0.245]}, "about_that_shift": "The film's is the crystal's, plus the mean change in each middle cation's offset from the centre of the 8 anions that are its nearest in the unstrained crystal.", "that_shift_in_the_middle_along_the_crystal's_as_percent_of_it": 112}, "levels_eV": {"the_top's_vacuum_over_the_bottom's": {"r²SCAN+rVV10": 0.03, "r²SCAN": 0.02, "PBEsol": 0.05, "LDA": 0.08, "HSE06": -0.03}, "about_the_edges": "Against the vacuum beside each face. The film's own edges are its last filled and first empty levels, wherever in the film they lie. The crystal's edges are those of the bulk, placed by the mean potential at the middle layers' cations, so they leave out surface states and confinement.", "the_film's_own_edges": {"r²SCAN+rVV10": {"top": {"ionisation_energy": 6.12, "electron_affinity": 2.13}, "bottom": {"ionisation_energy": 6.09, "electron_affinity": 2.09}, "gap": 4.0}, "one-shot HSE06": {"top": {"ionisation_energy": 6.88, "electron_affinity": 1.69}, "bottom": {"ionisation_energy": 6.85, "electron_affinity": 1.66}, "gap": 5.19}, "HSE06": {"top": {"ionisation_energy": 6.79, "electron_affinity": 1.66}, "bottom": {"ionisation_energy": 6.82, "electron_affinity": 1.69}, "gap": 5.13}}, "the_crystal's_edges": {"r²SCAN+rVV10": {"top": {"ionisation_energy": 6.29, "electron_affinity": 1.91}, "bottom": {"ionisation_energy": 6.26, "electron_affinity": 1.87}, "gap": 4.38}, "one-shot HSE06": {"top": {"ionisation_energy": 7.04, "electron_affinity": 1.44}, "bottom": {"ionisation_energy": 7.01, "electron_affinity": 1.41}, "gap": 5.6}, "HSE06": {"top": {"ionisation_energy": 6.92, "electron_affinity": 1.43}, "bottom": {"ionisation_energy": 6.95, "electron_affinity": 1.45}, "gap": 5.5}}, "change_in_the_crystal's_ionisation_energy_from_the_bare_film_as_the_faces'_mean": {"r²SCAN+rVV10": -0.22, "one-shot HSE06": -0.22, "HSE06": -0.23, "methods_agree_on_the_sign": "yes"}}, "r²SCAN+rVV10_structure": {"about": "Coordinations are Hoppe's effective ones, with their weighted bond lengths. An anion's charge is Bader's, with its hydrogens'. A face's anions are those down to 1.2 Å under its outer layer of cations.", "space_group_within_0.05_A": "P1", "its_cut_leaves_two_like_faces": false, "the_crystal": {"coordination": 6.8, "bond_A": 2.137, "bader_charge_e": 2.68, "anions": ["4 O on 3 cations at 2.11 Å, -1.33 e", "4 O on 4 cations at 2.18 Å, -1.35 e"]}, "layers_of_cations_from_the_top": {"coordination": [5.1, 6.4, 6.8, 6.7, 6.7, 6.8, 6.8, 5.2], "bond_A": [2.074, 2.128, 2.138, 2.138, 2.139, 2.15, 2.167, 2.077], "bader_charge_e": [2.61, 2.67, 2.68, 2.68, 2.68, 2.68, 2.66, 2.61]}, "spacings_between_them_A": [1.679, 1.94, 1.827, 1.858, 1.855, 1.848, 1.699], "their_changes_from_the_crystal's_percent": [-9.5, 4.6, -1.5, 0.2, 0.0, -0.4, -8.4], "each_face's_anions_and_any_foreign_ones_inside": {"top": ["1 O on 2 cations at 1.98 Å, -1.25 e", "3 O on 3 cations at 2.14 Å, -1.32 e", "1 OH on 2 cations at 2.23 Å, -0.71 e"], "bottom": ["1 O on 2 cations at 2.02 Å, -1.27 e", "2 O on 3 cations at 2.19 Å, -1.33 e", "1 OH on 2 cations at 2.23 Å, -0.70 e"]}, "cell_A": [[4.986, 0.0, 0.0], [0.0, 7.215, 0.0], [0.0, 0.0, 29.1]], "fractional_positions": {"H": "0.0983 0.9623 0.7596; 0.8034 0.2127 0.2404", "O": "0.9037 0.9649 0.7588; 0.5675 0.4638 0.7301; 0.0694 0.5953 0.7219; 0.4632 0.9852 0.7211; 0.0668 0.2164 0.6915; 0.4602 0.7216 0.6617; 0.9222 0.8498 0.6605; 0.5351 0.2424 0.6580; 0.9294 0.4817 0.6273; 0.5433 0.9829 0.5983; 0.0760 0.1097 0.5968; 0.4617 0.4987 0.5938; 0.0767 0.7433 0.5642; 0.4587 0.2419 0.5340; 0.9225 0.3717 0.5326; 0.5431 0.7578 0.5308; 0.9169 0.0054 0.5021; 0.5445 0.5005 0.4703; 0.0835 0.6391 0.4702; 0.4520 0.0180 0.4665; 0.0906 0.2651 0.4396; 0.9106 0.9140 0.4089; 0.4576 0.7680 0.4072; 0.5536 0.2732 0.4005; 0.9086 0.5374 0.3811; 0.0884 0.2018 0.3465; 0.4414 0.5480 0.3421; 0.5513 0.0271 0.3365; 0.1088 0.8374 0.3250; 0.8574 0.5448 0.2902; 0.3995 0.3202 0.2728; 0.8671 0.1453 0.2668; 0.3535 0.8210 0.2485", "Zr": "0.7165 0.2076 0.7217; 0.7360 0.7348 0.7181; 0.2540 0.4707 0.6688; 0.2724 0.9934 0.6556; 0.7320 0.7212 0.5999; 0.7310 0.2579 0.5912; 0.2658 0.9836 0.5367; 0.2704 0.5147 0.5289; 0.7341 0.2397 0.4720; 0.7299 0.7767 0.4659; 0.2708 0.4991 0.4111; 0.2721 0.0397 0.3992; 0.7509 0.7646 0.3514; 0.7253 0.3123 0.3319; 0.2540 0.0537 0.2842; 0.2439 0.5919 0.2824"}}, "notes_on_the_results": {"doubts": ["The bare film that its change counts from is only metastable, 0.17 J/m² over one that has left the phase, in r²SCAN+rVV10."]}, "run_times": ["a crystal's r²SCAN+rVV10 relaxation in VASP, with steps from PET-MAD, 3 runs (12 atoms): 274 to 1,361 s each on 16 vCPUs (AMD EPYC).", "a search of the faces with the learned potential PET-MAD, 5 runs (48 to 51 atoms): 296 to 451 s each on 16 vCPUs (AMD EPYC, Intel Xeon).", "a film's r²SCAN+rVV10 relaxation in VASP, with steps from PET-MAD, 16 runs (48 to 51 atoms): 381 to 2,180 s each on 16 vCPUs (AMD EPYC, Intel Xeon).", "relaxations with the learned potential PET-MAD, 6 runs (48 to 51 atoms): 37 to 131 s each on 8 vCPUs (AMD EPYC, Intel Xeon).", "a film's single points in VASP, in r²SCAN+rVV10, r²SCAN, PBEsol and the LDA, with Bader's charges by critic2, 2 runs (48 to 51 atoms): 642 to 781 s each on 16 vCPUs (AMD EPYC, Intel Xeon).", "a film's one-shot HSE06 single point in VASP, after one in r²SCAN+rVV10, 2 runs (48 to 51 atoms): 789 to 933 s each on 16 vCPUs (AMD EPYC, Intel Xeon).", "a film's HSE06 single point in VASP, after one in r²SCAN+rVV10, 2 runs (48 to 51 atoms): 4,731 to 5,305 s each on 32 vCPUs (AMD EPYC, Intel Xeon).", "a crystal's single points in VASP, in r²SCAN+rVV10, r²SCAN, PBEsol and the LDA, with Bader's charges by critic2, 2 runs (12 atoms): 146 to 180 s each on 8 vCPUs (AMD EPYC).", "a crystal's one-shot HSE06 single point in VASP, after one in r²SCAN+rVV10, 4 runs (12 atoms): 143 to 197 s each on 8 vCPUs (AMD EPYC, Intel Xeon).", "a crystal's HSE06 single point in VASP, after one in r²SCAN+rVV10, 4 runs (12 atoms): 1,148 to 1,358 s each on 32 vCPUs (AMD EPYC, Intel Xeon).", "a crystal's single points in VASP, in r²SCAN+rVV10, r²SCAN, PBEsol and the LDA, with Bader's charges by critic2, 2 runs (12 atoms): 179 to 240 s each on 16 vCPUs (AMD EPYC).", "a molecule's r²SCAN+rVV10 relaxation in VASP, and its single points in the other functionals (3 atoms): 457 s on 16 vCPUs (AMD EPYC)."]}